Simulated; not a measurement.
{"series": "Hf0.5Zr0.5O2 with 2 X on cation sites and 1 anion vacancy, in a cell of 32 formula units, as a (001) film at +2% strain", "what_changes": "the element X", "about": "These values are gathered from the members' own records, and the series may have further members that aren't given here. A pair of members is compared in the methods that have both. The methods disagree on it if two put it in opposite orders, each by more than any stated margin, and it's otherwise too close to tell if one is within that margin. Signs are counted likewise. A percentage is null where the mean size is within the margin. Agreement between methods doesn't show that they're right.", "quantities": [{"quantity": "the monoclinic (P2₁/c) phase's energy over that of the polar phase in the film's named orientation, in meV per formula unit", "methods_and_checks": ["DFT, from structures that the learned potential PET-MAD proposed. Each semilocal functional has its own relaxations, and any other method is a single point on those of r²SCAN+rVV10. A film is a bulk cell, strained from its own composition's stress-free polar phase. This phase takes its lowest orientation on that plane in r²SCAN+rVV10, while the polar one that it's set against isn't turned. The other methods mostly keep that orientation, which needn't be their lowest. The nearest checks against measurements follow, for r²SCAN+rVV10. The tetragonal phase's energy over the monoclinic's at 0 K, against the heats of that change in hot HfO2 and ZrO2: 28% too high on 2 values (mark 30%); the change is 98% off. This missed our marks. Whether the dopants with which one lab found a high remanent polarisation (Y, La, Sr, Ba, Nd, Sm and Er) favour polar over monoclinic HfO2, at 6.25%, more than those with a low one (Al, Ga, In, Mg, Co and Ni): 42 of 42 pairs go the right way. This met our marks. The order within either group wasn't tested. Which way HfO2's phases move with more Y, Sr, Ba, Mg or Ce, against experiment: 5 of 6 go the right way. This met our marks. The wrong one is Mg's."], "members": [{"member": "Al", "note": "The polar phase isn't kept in r²SCAN.", "r²SCAN+rVV10": -63.1, "PBEsol": -79.2, "LDA": -68.3, "HSE06": -88.3}, {"member": "Y", "r²SCAN+rVV10": -60.3, "r²SCAN": -77.5, "PBEsol": -77.2, "LDA": -65.3, "HSE06": -88.4}, {"member": "La", "r²SCAN+rVV10": -36.2, "r²SCAN": -52.2, "PBEsol": -53.6, "LDA": -42.0, "HSE06": -62.7}, {"member": "Gd", "r²SCAN+rVV10": -56.6, "r²SCAN": -74.2, "PBEsol": -74.1, "LDA": -62.3, "HSE06": -84.6}, {"member": "Ga", "r²SCAN+rVV10": -64.0, "r²SCAN": -79.7, "PBEsol": -79.7, "LDA": -68.6, "HSE06": -88.7}, {"member": "Sc", "r²SCAN+rVV10": -71.5, "r²SCAN": -87.2, "PBEsol": -86.6, "LDA": -76.3, "HSE06": -96.6}, {"member": "Er", "r²SCAN+rVV10": -62.0, "r²SCAN": -79.0, "PBEsol": -78.4, "LDA": -66.7, "HSE06": -88.6}, {"member": "Lu", "r²SCAN+rVV10": -64.8, "r²SCAN": -80.9, "PBEsol": -80.6, "LDA": -70.3, "HSE06": -88.6}], "agreement": {"margin": 2.0, "all methods": {"on_each_member's_sign": {"agree": 8, "disagree": 0}, "on_each_pair's_order": {"agree": 18, "disagree": 0, "too_close_to_tell": 10}}, "PBEsol against r²SCAN+rVV10": {"on_each_member's_sign": {"agree": 8, "disagree": 0}, "on_each_pair's_order": {"agree": 21, "disagree": 0, "too_close_to_tell": 7}, "mean_difference": -16.4, "mean_absolute_difference_as_percent_of_the_mean_size": 27.4, "mean_absolute_difference_in_changes_between_members_as_percent_of_their_mean_size": 9.6}, "LDA against r²SCAN+rVV10": {"on_each_member's_sign": {"agree": 8, "disagree": 0}, "on_each_pair's_order": {"agree": 22, "disagree": 0, "too_close_to_tell": 6}, "mean_difference": -5.16, "mean_absolute_difference_as_percent_of_the_mean_size": 8.6, "mean_absolute_difference_in_changes_between_members_as_percent_of_their_mean_size": 5.2}, "HSE06 against r²SCAN+rVV10": {"on_each_member's_sign": {"agree": 8, "disagree": 0}, "on_each_pair's_order": {"agree": 18, "disagree": 0, "too_close_to_tell": 10}, "mean_difference": -26.0, "mean_absolute_difference_as_percent_of_the_mean_size": 43.5, "mean_absolute_difference_in_changes_between_members_as_percent_of_their_mean_size": 17.4}, "r²SCAN against r²SCAN+rVV10": {"on_each_member's_sign": {"agree": 7, "disagree": 0}, "on_each_pair's_order": {"agree": 17, "disagree": 0, "too_close_to_tell": 4}, "mean_difference": -16.5, "mean_absolute_difference_as_percent_of_the_mean_size": 27.8, "mean_absolute_difference_in_changes_between_members_as_percent_of_their_mean_size": 7.7}}}, {"quantity": "the tetragonal (P4₂/nmc) phase's energy over that of the polar phase in the film's named orientation, in meV per formula unit", "methods_and_checks": ["DFT, from structures that the learned potential PET-MAD proposed. Each semilocal functional has its own relaxations, and any other method is a single point on those of r²SCAN+rVV10. A film is a bulk cell, strained from its own composition's stress-free polar phase. This phase takes its lowest orientation on that plane in r²SCAN+rVV10, while the polar one that it's set against isn't turned. The other methods mostly keep that orientation, which needn't be their lowest. The nearest checks against measurements follow, for r²SCAN+rVV10. The tetragonal phase's energy over the monoclinic's at 0 K, against the heats of that change in hot HfO2 and ZrO2: 28% too high on 2 values (mark 30%); the change is 98% off. This missed our marks. Whether the dopants with which one lab found a high remanent polarisation (Y, La, Sr, Ba, Nd, Sm and Er) favour polar over monoclinic HfO2, at 6.25%, more than those with a low one (Al, Ga, In, Mg, Co and Ni): 42 of 42 pairs go the right way. This met our marks. The order within either group wasn't tested. Which way HfO2's phases move with more Y, Sr, Ba, Mg or Ce, against experiment: 5 of 6 go the right way. This met our marks. The wrong one is Mg's."], "members": [{"member": "Al", "note": "No value, as the tetragonal phase distorted past our own limits for counting it as that phase."}, {"member": "Y", "note": "Its own record lists a doubt. The cell that is listed as tetragonal is so only on average. It has distorted with the cell's own period, and only 0% of the Hf and Zr that could have eight bonds keep them. An undistorted tetragonal phase would lie higher. In PBEsol, the tetragonal phase distorted past our own limits for counting it as that phase. In LDA, the tetragonal phase distorted past our own limits for counting it as that phase.", "r²SCAN+rVV10": -13.8, "r²SCAN": -31.3, "HSE06": -41.0}, {"member": "La", "note": "No value, as the tetragonal phase distorted past our own limits for counting it as that phase."}, {"member": "Gd", "note": "Its own record lists a doubt. The cell that is listed as tetragonal is so only on average. It has distorted with the cell's own period, and only 0% of the Hf and Zr that could have eight bonds keep them. An undistorted tetragonal phase would lie higher. In r²SCAN, the tetragonal phase distorted past our own limits for counting it as that phase. In PBEsol, the tetragonal phase distorted past our own limits for counting it as that phase. In LDA, the tetragonal phase distorted past our own limits for counting it as that phase.", "r²SCAN+rVV10": -21.1, "HSE06": -48.9}, {"member": "Ga", "note": "No value, as the tetragonal phase distorted past our own limits for counting it as that phase."}, {"member": "Sc", "note": "No value, as the tetragonal phase relaxed to a structure nearer to the polar phase."}, {"member": "Er", "note": "Its own record lists a doubt. The cell that is listed as tetragonal is so only on average. It has distorted with the cell's own period, and only 0% of the Hf and Zr that could have eight bonds keep them. An undistorted tetragonal phase would lie higher. In PBEsol, the tetragonal phase distorted past our own limits for counting it as that phase. In LDA, the tetragonal phase distorted past our own limits for counting it as that phase.", "r²SCAN+rVV10": -14.7, "r²SCAN": -32.1, "HSE06": -40.9}, {"member": "Lu", "note": "Its own record lists a doubt. The cell that is listed as tetragonal is so only on average. It has distorted with the cell's own period, and only 0% of the Hf and Zr that could have eight bonds keep them. An undistorted tetragonal phase would lie higher. In r²SCAN, the tetragonal phase distorted past our own limits for counting it as that phase. In PBEsol, the tetragonal phase distorted past our own limits for counting it as that phase. In LDA, the tetragonal phase distorted past our own limits for counting it as that phase.", "r²SCAN+rVV10": -14.4, "HSE06": -40.5}], "agreement": {"margin": 2.0, "all methods": {"on_each_member's_sign": {"agree": 4, "disagree": 0}, "on_each_pair's_order": {"agree": 3, "disagree": 0, "too_close_to_tell": 3}}, "HSE06 against r²SCAN+rVV10": {"on_each_member's_sign": {"agree": 4, "disagree": 0}, "on_each_pair's_order": {"agree": 3, "disagree": 0, "too_close_to_tell": 3}, "mean_difference": -26.8, "mean_absolute_difference_as_percent_of_the_mean_size": 167.7, "mean_absolute_difference_in_changes_between_members_as_percent_of_their_mean_size": 27.5}, "r²SCAN against r²SCAN+rVV10": {"on_each_member's_sign": {"agree": 2, "disagree": 0}, "on_each_pair's_order": {"agree": 0, "disagree": 0, "too_close_to_tell": 1}, "mean_difference": -17.5, "mean_absolute_difference_as_percent_of_the_mean_size": 122.5, "mean_absolute_difference_in_changes_between_members_as_percent_of_their_mean_size": null}}}, {"quantity": "the best-oriented polar phase's energy over that of the polar phase in the film's named orientation, in meV per formula unit", "methods_and_checks": ["DFT, from structures that the learned potential PET-MAD proposed. Each semilocal functional has its own relaxations, and any other method is a single point on those of r²SCAN+rVV10. A film is a bulk cell, strained from its own composition's stress-free polar phase. This phase takes its lowest orientation on that plane in r²SCAN+rVV10, while the polar one that it's set against isn't turned. The other methods mostly keep that orientation, which needn't be their lowest. The nearest checks against measurements follow, for r²SCAN+rVV10. The tetragonal phase's energy over the monoclinic's at 0 K, against the heats of that change in hot HfO2 and ZrO2: 28% too high on 2 values (mark 30%); the change is 98% off. This missed our marks. Whether the dopants with which one lab found a high remanent polarisation (Y, La, Sr, Ba, Nd, Sm and Er) favour polar over monoclinic HfO2, at 6.25%, more than those with a low one (Al, Ga, In, Mg, Co and Ni): 42 of 42 pairs go the right way. This met our marks. The order within either group wasn't tested. Which way HfO2's phases move with more Y, Sr, Ba, Mg or Ce, against experiment: 5 of 6 go the right way. This met our marks. The wrong one is Mg's."], "members": [{"member": "Al", "note": "The polar phase isn't kept in r²SCAN.", "r²SCAN+rVV10": -12.9, "PBEsol": -12.0, "LDA": -11.9, "HSE06": -11.9}, {"member": "Y", "r²SCAN+rVV10": -14.6, "r²SCAN": -14.5, "PBEsol": -13.5, "LDA": -13.3, "HSE06": -13.5}, {"member": "La", "r²SCAN+rVV10": -14.9, "r²SCAN": -14.4, "PBEsol": -13.7, "LDA": -13.8, "HSE06": -13.2}, {"member": "Gd", "r²SCAN+rVV10": -14.4, "r²SCAN": -14.4, "PBEsol": -13.4, "LDA": -13.3, "HSE06": -13.2}, {"member": "Ga", "PBEsol": -11.8, "LDA": -11.7, "HSE06": -11.5}, {"member": "Sc", "r²SCAN+rVV10": -14.6, "r²SCAN": -14.5, "PBEsol": -13.3, "HSE06": -13.4}, {"member": "Er", "r²SCAN+rVV10": -14.7, "r²SCAN": -14.5, "PBEsol": -13.6, "LDA": -13.4, "HSE06": -13.4}, {"member": "Lu", "r²SCAN+rVV10": -14.7, "r²SCAN": -14.6, "PBEsol": -13.6, "LDA": -13.4, "HSE06": -13.5}]}, {"quantity": "the polar phase's gap, in eV", "methods_and_checks": ["DFT, from structures that the learned potential PET-MAD proposed. Each semilocal functional has its own relaxations, and any other method is a single point on those of r²SCAN+rVV10. A film is a bulk cell, strained from its own composition's stress-free polar phase. The gap counts a defect's level. The nearest checks against measurements follow. The HSE06 gap, against a film of Hf0.5Zr0.5O2: 6% too high on 1 value (mark 10%). This met our marks."], "members": [{"member": "Al", "note": "The polar phase isn't kept in r²SCAN.", "r²SCAN+rVV10": 3.92, "PBEsol": 3.5, "LDA": 3.49, "HSE06": 5.04}, {"member": "Y", "r²SCAN+rVV10": 3.77, "r²SCAN": 3.86, "PBEsol": 3.39, "LDA": 3.34, "HSE06": 4.88}, {"member": "La", "r²SCAN+rVV10": 3.87, "r²SCAN": 3.93, "PBEsol": 3.43, "LDA": 3.39, "HSE06": 4.93}, {"member": "Gd", "r²SCAN+rVV10": 3.75, "r²SCAN": 3.83, "PBEsol": 3.37, "LDA": 3.32, "HSE06": 4.85}, {"member": "Ga", "r²SCAN+rVV10": 3.89, "r²SCAN": 3.94, "PBEsol": 3.48, "LDA": 3.46, "HSE06": 5.02}, {"member": "Sc", "r²SCAN+rVV10": 3.85, "r²SCAN": 3.94, "PBEsol": 3.48, "LDA": 3.43, "HSE06": 5.0}, {"member": "Er", "r²SCAN+rVV10": 3.76, "r²SCAN": 3.85, "PBEsol": 3.38, "LDA": 3.34, "HSE06": 4.88}, {"member": "Lu", "r²SCAN+rVV10": 3.78, "r²SCAN": 3.87, "PBEsol": 3.4, "LDA": 3.35, "HSE06": 4.91}], "agreement": {"margin": 0.03, "all methods": {"on_each_member's_sign": {"agree": 8, "disagree": 0}, "on_each_pair's_order": {"agree": 16, "disagree": 0, "too_close_to_tell": 12}}, "PBEsol against r²SCAN+rVV10": {"on_each_member's_sign": {"agree": 8, "disagree": 0}, "on_each_pair's_order": {"agree": 16, "disagree": 0, "too_close_to_tell": 12}, "mean_difference": -0.395, "mean_absolute_difference_as_percent_of_the_mean_size": 10.3, "mean_absolute_difference_in_changes_between_members_as_percent_of_their_mean_size": 35.3}, "LDA against r²SCAN+rVV10": {"on_each_member's_sign": {"agree": 8, "disagree": 0}, "on_each_pair's_order": {"agree": 18, "disagree": 0, "too_close_to_tell": 10}, "mean_difference": -0.434, "mean_absolute_difference_as_percent_of_the_mean_size": 11.3, "mean_absolute_difference_in_changes_between_members_as_percent_of_their_mean_size": 21.3}, "HSE06 against r²SCAN+rVV10": {"on_each_member's_sign": {"agree": 8, "disagree": 0}, "on_each_pair's_order": {"agree": 17, "disagree": 0, "too_close_to_tell": 11}, "mean_difference": 1.11, "mean_absolute_difference_as_percent_of_the_mean_size": 29.2, "mean_absolute_difference_in_changes_between_members_as_percent_of_their_mean_size": 38.0}, "r²SCAN against r²SCAN+rVV10": {"on_each_member's_sign": {"agree": 7, "disagree": 0}, "on_each_pair's_order": {"agree": 12, "disagree": 0, "too_close_to_tell": 9}, "mean_difference": 0.0786, "mean_absolute_difference_as_percent_of_the_mean_size": 2.1, "mean_absolute_difference_in_changes_between_members_as_percent_of_their_mean_size": 26.4}}}, {"quantity": "the barrier to uniform reversal by the tetragonal structure, in meV per formula unit", "methods_and_checks": ["DFT, from structures that the learned potential PET-MAD proposed. Each semilocal functional has its own relaxations, and any other method is a single point on those of r²SCAN+rVV10. A film is a bulk cell, strained from its own composition's stress-free polar phase. A barrier is its top over the starting state, so it leaves out the larger climb from any lower structure on the way. Barriers have no measured values. The nearest checks against measurements follow, for r²SCAN+rVV10. The steepest slope of a uniform reversal's energy against its polarisation, on the route where it's least, against the coercive fields along c of (111) HfO2 films with Ce, Y or Zr: 7.7 times as large on 5 values (mark 50%). This missed our marks. Films switch by nuclei and moving walls."], "members": [{"member": "Al", "note": "The polar phase isn't kept in r²SCAN. Its own record lists a doubt. In r²SCAN+rVV10 the band by the tetragonal structure passes through a structure 44 meV per formula unit below both polar states. The barrier that is given counts from the start, and the climb out of that structure is larger. The structure found as the top of the route by the tetragonal structure lies no higher than an end of its path in HSE06 (25.4 meV per formula unit), so it's no top there, and isn't given as a barrier.", "r²SCAN+rVV10": 32.3, "PBEsol": 29.0, "LDA": 39.3}, {"member": "Y", "note": "Its own record lists a doubt. In r²SCAN the band by the tetragonal structure falls into another phase, and has its top between two forms of that, so its top (38.1 meV per formula unit) isn't counted as this route's barrier. In PBEsol the band by the tetragonal structure falls into another phase, and has its top between two forms of that, so its top (40.0 meV per formula unit) isn't counted as this route's barrier.", "r²SCAN+rVV10": 44.7, "LDA": 45.7, "HSE06": 39.3}, {"member": "La", "note": "Its own record lists a doubt. In r²SCAN, the reversed state of the route by the tetragonal structure relaxed to a structure nearer to the monoclinic phase.", "r²SCAN+rVV10": 56.9, "PBEsol": 53.2, "LDA": 56.8, "HSE06": 53.1}, {"member": "Gd", "note": "Its own record lists a doubt. In PBEsol the band by the tetragonal structure falls into another phase, and has its top between two forms of that, so its top (39.1 meV per formula unit) isn't counted as this route's barrier.", "r²SCAN+rVV10": 46.5, "r²SCAN": 37.8, "LDA": 46.5, "HSE06": 40.6}, {"member": "Ga", "note": "Its own record lists a doubt. In r²SCAN, the reversed state of the route by the tetragonal structure relaxed to a structure nearer to the monoclinic phase.", "r²SCAN+rVV10": 32.2, "PBEsol": 29.9, "LDA": 38.5, "HSE06": 25.5}, {"member": "Sc", "note": "Its own record lists a doubt. In r²SCAN the band by the tetragonal structure doubles back, so its top (26.0 meV per formula unit) isn't counted as this route's barrier. In PBEsol the band by the tetragonal structure doubles back, so its top (30.5 meV per formula unit) isn't counted as this route's barrier.", "r²SCAN+rVV10": 38.5, "LDA": 44.3, "HSE06": 25.3}, {"member": "Er", "note": "Its own record lists a doubt. In r²SCAN+rVV10 the band by the tetragonal structure passes through a structure 54 meV per formula unit below both polar states. The barrier that is given counts from the start, and the climb out of that structure is larger. In r²SCAN the band by the tetragonal structure falls into another phase, and has its top between two forms of that, so its top (38.2 meV per formula unit) isn't counted as this route's barrier. In PBEsol the band by the tetragonal structure falls into another phase, and has its top between two forms of that, so its top (39.6 meV per formula unit) isn't counted as this route's barrier.", "r²SCAN+rVV10": 44.5, "LDA": 45.7, "HSE06": 39.6}, {"member": "Lu", "note": "No value, for a reason that its own record gives."}], "agreement": {"margin": 2.0, "all methods": {"on_each_member's_sign": {"agree": 7, "disagree": 0}, "on_each_pair's_order": {"agree": 14, "disagree": 0, "too_close_to_tell": 7}}, "LDA against r²SCAN+rVV10": {"on_each_member's_sign": {"agree": 7, "disagree": 0}, "on_each_pair's_order": {"agree": 15, "disagree": 0, "too_close_to_tell": 6}, "mean_difference": 3.03, "mean_absolute_difference_as_percent_of_the_mean_size": 7.2, "mean_absolute_difference_in_changes_between_members_as_percent_of_their_mean_size": 35.6}, "HSE06 against r²SCAN+rVV10": {"on_each_member's_sign": {"agree": 6, "disagree": 0}, "on_each_pair's_order": {"agree": 11, "disagree": 0, "too_close_to_tell": 4}, "mean_difference": -6.65, "mean_absolute_difference_as_percent_of_the_mean_size": 15.2, "mean_absolute_difference_in_changes_between_members_as_percent_of_their_mean_size": 35.8}, "PBEsol against r²SCAN+rVV10": {"on_each_member's_sign": {"agree": 3, "disagree": 0}, "on_each_pair's_order": {"agree": 2, "disagree": 0, "too_close_to_tell": 1}, "mean_difference": -3.1, "mean_absolute_difference_as_percent_of_the_mean_size": 7.7, "mean_absolute_difference_in_changes_between_members_as_percent_of_their_mean_size": 5.7}}}, {"quantity": "the barrier to uniform reversal across the cation planes, in meV per formula unit", "methods_and_checks": ["DFT, from structures that the learned potential PET-MAD proposed. Each semilocal functional has its own relaxations, and any other method is a single point on those of r²SCAN+rVV10. A film is a bulk cell, strained from its own composition's stress-free polar phase. A barrier is its top over the starting state, so it leaves out the larger climb from any lower structure on the way. Barriers have no measured values. The nearest checks against measurements follow, for r²SCAN+rVV10. The steepest slope of a uniform reversal's energy against its polarisation, on the route where it's least, against the coercive fields along c of (111) HfO2 films with Ce, Y or Zr: 7.7 times as large on 5 values (mark 50%). This missed our marks. Films switch by nuclei and moving walls."], "members": [{"member": "Al", "note": "The polar phase isn't kept in r²SCAN.", "r²SCAN+rVV10": 168.4, "PBEsol": 163.7, "LDA": 149.5, "HSE06": 204.4}, {"member": "Y", "r²SCAN+rVV10": 152.4, "r²SCAN": 169.8, "PBEsol": 153.8, "LDA": 143.0, "HSE06": 188.9}, {"member": "La", "r²SCAN+rVV10": 145.7, "r²SCAN": 162.9, "PBEsol": 146.4, "LDA": 135.8, "HSE06": 180.8}, {"member": "Gd", "r²SCAN+rVV10": 149.4, "r²SCAN": 166.9, "PBEsol": 151.0, "LDA": 140.3, "HSE06": 185.7}, {"member": "Ga", "r²SCAN+rVV10": 162.1, "r²SCAN": 183.3, "PBEsol": 159.8, "LDA": 146.3, "HSE06": 199.6}, {"member": "Sc", "r²SCAN+rVV10": 153.7, "r²SCAN": 170.1, "PBEsol": 153.6, "LDA": 143.5, "HSE06": 188.4}, {"member": "Er", "r²SCAN+rVV10": 152.6, "r²SCAN": 170.3, "PBEsol": 154.2, "LDA": 143.3, "HSE06": 189.4}, {"member": "Lu", "r²SCAN+rVV10": 155.0, "r²SCAN": 172.6, "PBEsol": 156.4, "LDA": 145.7, "HSE06": 191.7}], "agreement": {"margin": 2.0, "all methods": {"on_each_member's_sign": {"agree": 8, "disagree": 0}, "on_each_pair's_order": {"agree": 23, "disagree": 0, "too_close_to_tell": 5}}, "PBEsol against r²SCAN+rVV10": {"on_each_member's_sign": {"agree": 8, "disagree": 0}, "on_each_pair's_order": {"agree": 24, "disagree": 0, "too_close_to_tell": 4}, "mean_difference": -0.05, "mean_absolute_difference_as_percent_of_the_mean_size": 1.1, "mean_absolute_difference_in_changes_between_members_as_percent_of_their_mean_size": 29.7}, "LDA against r²SCAN+rVV10": {"on_each_member's_sign": {"agree": 8, "disagree": 0}, "on_each_pair's_order": {"agree": 23, "disagree": 0, "too_close_to_tell": 5}, "mean_difference": -11.5, "mean_absolute_difference_as_percent_of_the_mean_size": 7.4, "mean_absolute_difference_in_changes_between_members_as_percent_of_their_mean_size": 45.1}, "HSE06 against r²SCAN+rVV10": {"on_each_member's_sign": {"agree": 8, "disagree": 0}, "on_each_pair's_order": {"agree": 24, "disagree": 0, "too_close_to_tell": 4}, "mean_difference": 36.2, "mean_absolute_difference_as_percent_of_the_mean_size": 23.4}, "r²SCAN against r²SCAN+rVV10": {"on_each_member's_sign": {"agree": 7, "disagree": 0}, "on_each_pair's_order": {"agree": 17, "disagree": 0, "too_close_to_tell": 4}, "mean_difference": 17.9, "mean_absolute_difference_as_percent_of_the_mean_size": 11.7, "mean_absolute_difference_in_changes_between_members_as_percent_of_their_mean_size": 25.3}}}, {"quantity": "the barrier on the lowest free path found, in meV per formula unit", "methods_and_checks": ["DFT, from structures that the learned potential PET-MAD proposed. Each semilocal functional has its own relaxations, and any other method is a single point on those of r²SCAN+rVV10. A film is a bulk cell, strained from its own composition's stress-free polar phase. A barrier is its top over the starting state, so it leaves out the larger climb from any lower structure on the way. On a free path the rows of atoms needn't reverse in step, so its barrier depends on the cell's size. The main method is r²SCAN+rVV10. The other methods have only the saddle that is highest in the main one. Barriers have no measured values. The nearest checks against measurements follow, for r²SCAN+rVV10. The steepest slope of a uniform reversal's energy against its polarisation, on the route where it's least, against the coercive fields along c of (111) HfO2 films with Ce, Y or Zr: 7.7 times as large on 5 values (mark 50%). This missed our marks. Films switch by nuclei and moving walls."], "members": [{"member": "Al", "note": "The polar phase isn't kept in r²SCAN. Its rows are in step at its top. Not every route had a reversed state to search towards. Its own record lists a doubt. In PET-MAD the free path passes through a structure 69 meV per formula unit below both polar states. The barrier that is given counts from the start, and the climb out of that structure is larger. The structure found as the free path's top lies no higher than an end of its path in LDA (28.6 meV per formula unit) and HSE06 (25.3 meV per formula unit), so it's no top there, and isn't given as a barrier.", "r²SCAN+rVV10": 31.2, "PBEsol": 27.7}, {"member": "Y", "note": "Its rows are in step at its top. Its own record lists a doubt. In PET-MAD the free path passes through a structure 58 meV per formula unit below both polar states. The barrier that is given counts from the start, and the climb out of that structure is larger. The structure found as the free path's top lies no higher than an end of its path in HSE06 (5.5 meV per formula unit), so it's no top there, and isn't given as a barrier. ", "r²SCAN": 7.6, "PBEsol": 10.6, "LDA": 17.0}, {"member": "La", "note": "Not every route had a reversed state to search towards.", "r²SCAN+rVV10": 38.8, "r²SCAN": 37.2, "PBEsol": 29.6, "LDA": 33.3, "HSE06": 36.0}, {"member": "Gd", "note": "Its rows are in step at its top. Its own record lists a doubt. In PET-MAD the free path passes through a structure 59 meV per formula unit below both polar states. The barrier that is given counts from the start, and the climb out of that structure is larger. The structure found as the free path's top lies no higher than an end of its path in HSE06 (6.1 meV per formula unit), so it's no top there, and isn't given as a barrier. ", "r²SCAN": 8.5, "PBEsol": 10.8, "LDA": 16.1}, {"member": "Ga", "note": "No value, for a reason that its own record gives."}, {"member": "Sc", "note": "Its own record lists a doubt. In PET-MAD the free path passes through a structure 75 meV per formula unit below both polar states. The barrier that is given counts from the start, and the climb out of that structure is larger. On the free path HSE06 has only a point at the r²SCAN+rVV10 top, and is much lower there. Its own top may lie elsewhere on that path and be higher.", "r²SCAN+rVV10": 14.8, "r²SCAN": 9.0, "LDA": 19.4, "HSE06": 7.0}, {"member": "Er", "note": "Its rows are in step at its top. Its own record lists a doubt. In PET-MAD the free path passes through a structure 57 meV per formula unit below both polar states. The barrier that is given counts from the start, and the climb out of that structure is larger. The structure found as the free path's top lies no higher than an end of its path in HSE06 (5.5 meV per formula unit), so it's no top there, and isn't given as a barrier. ", "r²SCAN": 7.2, "PBEsol": 10.3, "LDA": 17.1}, {"member": "Lu", "note": "Its own record lists a doubt. In PET-MAD the free path passes through a structure 62 meV per formula unit below both polar states. The barrier that is given counts from the start, and the climb out of that structure is larger. The structure found as the free path's top lies no higher than an end of its path in HSE06 (4.5 meV per formula unit), so it's no top there, and isn't given as a barrier.", "r²SCAN+rVV10": 12.7, "r²SCAN": 6.9, "PBEsol": 10.6, "LDA": 17.1}]}, {"quantity": "the polarisation that reverses by the tetragonal structure, in μC/cm²", "methods_and_checks": ["DFT, from structures that the learned potential PET-MAD proposed. Each semilocal functional has its own relaxations, and any other method is a single point on those of r²SCAN+rVV10. A film is a bulk cell, strained from its own composition's stress-free polar phase. The nearest checks against measurements follow, for r²SCAN+rVV10. The polarisation by the tetragonal route, against spontaneous ones inferred from Y-doped HfO2 films: 12% off on 3 values (mark 20%). This met our marks. That polarisation, against √3 times the remanent one of (111) HfO2 films with Ce, Y or Zr: 2.1 times as large on 5 values (mark 20%); the changes are 46% off; 2 of 2 go the right way. This missed our marks. A remanent value counts only the part of a film that is polar and switches."], "members": [{"member": "Al", "note": "The polar phase isn't kept in r²SCAN.", "r²SCAN+rVV10": 34.9, "PBEsol": 36.7, "LDA": 40.7}, {"member": "Y", "r²SCAN+rVV10": 41.9, "r²SCAN": 39.2, "PBEsol": 42.7, "LDA": 46.1}, {"member": "La", "note": "Its own record lists a doubt. In r²SCAN, the reversed state of the route by the tetragonal structure relaxed to a structure nearer to the monoclinic phase.", "r²SCAN+rVV10": 39.5, "PBEsol": 40.4, "LDA": 43.9}, {"member": "Gd", "r²SCAN+rVV10": 41.6, "r²SCAN": 38.6, "PBEsol": 42.4, "LDA": 45.7}, {"member": "Ga", "note": "Its own record lists a doubt. In r²SCAN, the reversed state of the route by the tetragonal structure relaxed to a structure nearer to the monoclinic phase.", "r²SCAN+rVV10": 36.6, "PBEsol": 38.0, "LDA": 41.8}, {"member": "Sc", "r²SCAN+rVV10": 43.2, "r²SCAN": 40.6, "PBEsol": 43.9, "LDA": 47.1}, {"member": "Er", "r²SCAN+rVV10": 42.1, "r²SCAN": 39.5, "PBEsol": 42.9, "LDA": 46.3}, {"member": "Lu", "r²SCAN+rVV10": 42.6, "r²SCAN": 40.1, "PBEsol": 43.4, "LDA": 46.7}], "agreement": {"margin": 0.3, "all methods": {"on_each_member's_sign": {"agree": 8, "disagree": 0}, "on_each_pair's_order": {"agree": 26, "disagree": 0, "too_close_to_tell": 2}}, "PBEsol against r²SCAN+rVV10": {"on_each_member's_sign": {"agree": 8, "disagree": 0}, "on_each_pair's_order": {"agree": 26, "disagree": 0, "too_close_to_tell": 2}, "mean_difference": 1.0, "mean_absolute_difference_as_percent_of_the_mean_size": 2.5, "mean_absolute_difference_in_changes_between_members_as_percent_of_their_mean_size": 11.4}, "LDA against r²SCAN+rVV10": {"on_each_member's_sign": {"agree": 8, "disagree": 0}, "on_each_pair's_order": {"agree": 26, "disagree": 0, "too_close_to_tell": 2}, "mean_difference": 4.49, "mean_absolute_difference_as_percent_of_the_mean_size": 11.1, "mean_absolute_difference_in_changes_between_members_as_percent_of_their_mean_size": 20.5}, "r²SCAN against r²SCAN+rVV10": {"on_each_member's_sign": {"agree": 5, "disagree": 0}, "on_each_pair's_order": {"agree": 8, "disagree": 0, "too_close_to_tell": 2}, "mean_difference": -2.68, "mean_absolute_difference_as_percent_of_the_mean_size": 6.3, "mean_absolute_difference_in_changes_between_members_as_percent_of_their_mean_size": 28.2}}}, {"quantity": "the polarisation that reverses across the cation planes, in μC/cm²", "methods_and_checks": ["DFT, from structures that the learned potential PET-MAD proposed. Each semilocal functional has its own relaxations, and any other method is a single point on those of r²SCAN+rVV10. A film is a bulk cell, strained from its own composition's stress-free polar phase. The nearest checks against measurements follow, for r²SCAN+rVV10. The polarisation by the tetragonal route, against spontaneous ones inferred from Y-doped HfO2 films: 12% off on 3 values (mark 20%). This met our marks. That polarisation, against √3 times the remanent one of (111) HfO2 films with Ce, Y or Zr: 2.1 times as large on 5 values (mark 20%); the changes are 46% off; 2 of 2 go the right way. This missed our marks. A remanent value counts only the part of a film that is polar and switches."], "members": [{"member": "Al", "note": "The polar phase isn't kept in r²SCAN.", "r²SCAN+rVV10": 76.1, "PBEsol": 74.7, "LDA": 72.8}, {"member": "Y", "r²SCAN+rVV10": 69.1, "r²SCAN": 71.1, "PBEsol": 68.7, "LDA": 67.1}, {"member": "La", "r²SCAN+rVV10": 68.7, "r²SCAN": 71.2, "PBEsol": 68.7, "LDA": 66.9}, {"member": "Gd", "r²SCAN+rVV10": 68.8, "r²SCAN": 71.2, "PBEsol": 68.6, "LDA": 67.0}, {"member": "Ga", "r²SCAN+rVV10": 74.3, "r²SCAN": 76.8, "PBEsol": 73.4, "LDA": 71.7}, {"member": "Sc", "r²SCAN+rVV10": 69.2, "r²SCAN": 71.2, "PBEsol": 68.9, "LDA": 67.4}, {"member": "Er", "r²SCAN+rVV10": 68.9, "r²SCAN": 71.0, "PBEsol": 68.6, "LDA": 67.0}, {"member": "Lu", "r²SCAN+rVV10": 68.8, "r²SCAN": 70.8, "PBEsol": 68.4, "LDA": 67.0}], "agreement": {"margin": 0.3, "all methods": {"on_each_member's_sign": {"agree": 8, "disagree": 0}, "on_each_pair's_order": {"agree": 14, "disagree": 0, "too_close_to_tell": 14}}, "PBEsol against r²SCAN+rVV10": {"on_each_member's_sign": {"agree": 8, "disagree": 0}, "on_each_pair's_order": {"agree": 14, "disagree": 0, "too_close_to_tell": 14}, "mean_difference": -0.487, "mean_absolute_difference_as_percent_of_the_mean_size": 0.7, "mean_absolute_difference_in_changes_between_members_as_percent_of_their_mean_size": 17.0}, "LDA against r²SCAN+rVV10": {"on_each_member's_sign": {"agree": 8, "disagree": 0}, "on_each_pair's_order": {"agree": 16, "disagree": 0, "too_close_to_tell": 12}, "mean_difference": -2.12, "mean_absolute_difference_as_percent_of_the_mean_size": 3.0, "mean_absolute_difference_in_changes_between_members_as_percent_of_their_mean_size": 18.8}, "r²SCAN against r²SCAN+rVV10": {"on_each_member's_sign": {"agree": 7, "disagree": 0}, "on_each_pair's_order": {"agree": 7, "disagree": 0, "too_close_to_tell": 14}, "mean_difference": 2.21, "mean_absolute_difference_as_percent_of_the_mean_size": 3.2, "mean_absolute_difference_in_changes_between_members_as_percent_of_their_mean_size": 16.2}}}]}